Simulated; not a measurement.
{"formula": "Ag2ZrCl6", "space_group": "R-3", "property": "band gap", "method": {"name": "HSE06, without phonons or spin–orbit coupling, but for the values that name the coupling", "program": "dft", "known_error": "In our tests on nine compounds of Cu with an early transition metal, HSE06 was usually too wide, by 0.3 eV on average, and in two such oxides of Ag it was within 0.25."}, "notes": ["HSE06's band edges were sought on its k-mesh, at points where the ground state's bands lie at or near their edges, and where its own levels pointed to a narrower gap. So a place that symmetry doesn't fix is usually taken from those bands, and is only rough.", "Coordinates of k are in the reciprocal axes of the conventional cell."], "caution": "The crystal's structure or ground state is in some doubt; see the notes after the results.", "structure": {"cell": {"a": 6.569, "c": 17.444}, "sites": [["Ag", "6c", 0, 0, 0.2099], ["Zr", "3a", 0, 0, 0], ["Cl", "18f", 0.0419, 0.326, 0.0822]], "relaxed_in": "r²SCAN+rVV10", "starting_structure": "a calculated one, made by putting other elements into a structure from the Materials Project or the Crystallography Open Database and relaxing it with the learned potential PET-OMat"}, "values": {"band_gap_eV": 3.94, "gap_type": "indirect", "valence_top_at": "near k = (0.12, −0.08, 0.53)", "conduction_bottom_at": "zone-boundary point k = (0.5, 0, 0.5)", "least_direct_gap_eV": 4.08, "least_direct_gap_at": "zone-boundary point k = (0, 0.5, 1)", "band_gap_with_spin_orbit_eV": 3.9}, "ground_state": {"method": "r²SCAN+rVV10", "program": "dft", "energy_above_hull_meV_per_atom": 0, "band_gap_eV": 2.93, "magnetic_order": "none"}, "notes_on_the_results": {"notes": ["The gap with spin–orbit coupling is HSE06's, less the 0.04 eV that the coupling takes from the gap in r²SCAN on this structure.", "The remaining notes are on the crystal's structure and ground state.", "The crystal's relaxation moved far from the starting structure.", "The crystal's strongest bonds, judged by their lengths, formed layers before its relaxation, and now form a three-dimensional network."]}, "run_times": {"this_property": ["HSE06 single point with band energies (9 atoms, 50 k-points, bands at 6 k-points): 37 s on 16 vCPUs (Intel Xeon).", "r²SCAN single point, 2 runs (9 atoms): 8 s (50 k-points) and 19 s (6×6×6 k-mesh) on 4 vCPUs (Intel Xeon).", "r²SCAN single point with band energies, 3 runs (9 atoms, 50 k-points): from 9 s (bands at 15 k-points) to 26 s (bands at 69 k-points) on 4 vCPUs (Intel Xeon), summing to 50 s.", "r²SCAN+SOC single point with band energies (9 atoms, 50 k-points, with a search for the band edges over many further k-points): 7 s on 16 vCPUs (AMD EPYC).", "Together these used 17 vCPU-minutes.", "Of these, the runs added for a study of the band edges with spin–orbit coupling (methods run: r²SCAN, r²SCAN+SOC) used 7.0 vCPU-minutes.", "A calculation may also rest on runs that weren't added for it."]}}